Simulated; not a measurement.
{"formula": "Al2TeO6", "space_group": "P321", "property": "band gap under pressure", "method": {"name": "r²SCAN, from cells of slightly less and more volume with the shape and atoms relaxed, at 0 K", "program": "dft", "known_error": "In our tests of r²SCAN on nine mostly stiff crystals without moments, the gap's dE/d ln V was on average 1.0 eV from the measured one and its dE/dP 7 meV per GPa, though a soft crystal's error per GPa can be many times that."}, "notes": ["The slopes leave out spin–orbit coupling, which can change them.", "The remaining notes are on the crystal's structure and ground state.", "The gap in r²SCAN is typically 20 to 30% too narrow, by our tests."], "values": {"gap_slope_with_pressure_meV_per_GPa": 41.3, "gap_slope_with_log_volume_eV": -8.67, "least_direct_gap_slope_with_log_volume_eV": -7.93, "hydrostatic_bulk_modulus_GPa": 210}, "structure": {"cell": {"a": 8.297, "c": 4.35}, "sites": [["Al", "3e", 0.3576, 0, 0], ["Al", "3f", 0.6928, 0, 0.5], ["Te", "1a", 0, 0, 0], ["Te", "2d", "1/3", "2/3", 0.4903], ["O", "6g", 0.1028, 0.2245, 0.2329], ["O", "6g", 0.1092, 0.5703, 0.2541], ["O", "6g", 0.2174, 0.4418, 0.7274]], "relaxed_in": "r²SCAN", "starting_structure": "a guess, made by putting other elements into another crystal's structure, and relaxing or resizing it with learned potentials"}, "ground_state": {"method": "r²SCAN", "program": "dft", "energy_above_hull_meV_per_atom": 66, "band_gap_eV": 3.9, "band_gap_with_spin_orbit_eV": 3.9, "magnetic_order": "none"}, "notes_on_the_results": {"notes": ["With 2% less and more volume (steps of 0.02 in ln V), and the shape and atoms relaxed, the pressure changes by +4.39 and −4.01 GPa, which is a bulk modulus of 210 GPa. Each 1% of volume changes a by 0.28% and c by 0.44%.", "The r²SCAN gap changes by +175 meV when squeezed and by −172 meV when stretched, so dE/d ln V is −8.67 eV and dE/dP is 41.3 meV per GPa.", "The least direct gap changes by +159 meV when squeezed and by −158 meV when stretched, so its dE/d ln V is −7.93 eV and its dE/dP is 37.8 meV per GPa.", "The remaining notes are on the crystal's structure and ground state.", "The crystal lies 66 meV per atom above another structure of this formula, one built by analogy with a form of Ga₂TeO₆, in space group P4_2/mnm."]}, "run_times": {"this_property": ["r²SCAN relaxation in a fixed cell, 5 runs (27 atoms, 180 k-points): from 9 s (1 step) to 20 s (5 steps) on 16 vCPUs (AMD EPYC), summing to 73 s.", "r²SCAN single point with band energies, 3 runs (27 atoms, 36 k-points): from 22 s (bands at 24 k-points) to 23 s (bands at 25 k-points) on 4 vCPUs (Intel Xeon), summing to 67 s.", "Together these used 24 vCPU-minutes."]}}